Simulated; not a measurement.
{"formula": "Te2Se", "space_group": "P6_3mc", "property": "point defect", "of": {"defect": "interstitial H"}, "method": {"name": "r²SCAN+rVV10 supercell at one k-point, searched from several starting structures in PBEsol, corrected for its size, and set against HSE06's band edges", "program": "VASP 6.6.1, with our DFT code for the band edges and the permittivity, and pydefect 0.10.1 for the correction", "known_error": "Hydrogen's levels were 0.07 eV from measured ones on average in eight semiconductors; formation energies were 0.5 eV off for Schottky and Frenkel pairs, nearly all in halides, and a like calculation of neutral oxygen vacancies was 0.8 eV off."}, "notes": ["Charges from +1 to −1 were calculated, in a supercell of 48 atoms whose images lie 10.8 Å apart. There, at one mean-value k-point, away from Γ, VASP relaxed 13 defect structures with PBEsol, and then, with r²SCAN+rVV10, the best at each charge that the defect held. A relaxation stops, often at its first step in the second functional, once it is predicted to gain under 4 meV more in the first or 8 meV in the second, and that gain is counted. One that runs out of steps may have up to 50 meV left. The size correction (after Kumagai and Oba) uses a static permittivity of 18 to 194 by axis.", "H₂ is taken as no richer than at 1000 K and 1 bar, and all else is at 0 K.", "The remaining notes are on the crystal's structure and ground state.", "Without spin–orbit coupling, a narrow gap in r²SCAN+rVV10 of a compound of Sb, Te, Hg or Tl can be too wide as well as too narrow.", "With spin–orbit coupling a gap in r²SCAN+rVV10 is usually too narrow, so it needn't be nearer the real one than the gap without."], "caution": "Some of these results are doubtful; see the notes after them.", "structure": {"cell": {"a": 4.07, "c": 12.738}, "sites": [["Te", "2a", 0, 0, 0], ["Te", "2b", "1/3", "2/3", 0.1472], ["Se", "2b", "1/3", "2/3", 0.7738]], "relaxed_in": "r²SCAN+rVV10", "starting_structure": "a calculated one from the Open Quantum Materials Database"}, "values": {"host_band_gap_eV": 0.8, "stable_charges": [1, -1], "further_charges_may_be_stable": true, "transition_levels": [{"charges": "+1/-1", "above_valence_band_eV": 0.78, "below_conduction_band_eV": 0.02}], "formation_energy_with_fermi_level_at_valence_band_top_eV": {"+1": 0.65, "-1": 2.21}, "formation_energy_with_fermi_level_in_mid_gap_eV": 1.05, "growth_for_these_energies": {"favours_the_defect": "most", "chemical_potentials_from_elements_at_0_K_eV": {"H": -0.71}, "in_equilibrium_with": ["H₂ gas at 1000 K and 1 bar"]}}, "ground_state": {"method": "r²SCAN+rVV10", "program": "our DFT code", "energy_above_hull_meV_per_atom": 56, "magnetic_order": "none"}, "notes_on_the_results": {"notes": ["Aligned by the mean electrostatic potential, HSE06's valence-band top lies 0.12 eV below r²SCAN+rVV10's, and its conduction-band bottom 0.07 eV above r²SCAN+rVV10's, whose gap is 0.60 eV with the supercell's settings. These values leave out spin–orbit coupling, which narrows the ground state's gap by 0.31 eV. Unless it is said below, a deep level stays put while those edges move, so its depth changes by that edge's shift.", "The level (+1/−1) takes more than one electron at once, but there the charge 0 lies 0.02 eV higher by a hydrogen-like estimate, so near that a negative U isn't shown.", "At a charge of +1, it has 1 Se at 1.55 Å. At a charge of −1, it has 1 Te at 1.72 Å.", "The level (+1/−1) lies so near the conduction-band bottom that the charge −1 may not be stable. Only its likeliest places were calculated, so a lower one may have been missed. Only the nearest neighbours are listed, so longer bonds may be left out.", "The remaining notes are on the crystal's structure and ground state.", "The crystal's relaxation began in space group Cmc2_1 with 6 atoms in the primitive cell, and ended within 0.03 Å of the higher symmetry of space group P6_3mc.", "The crystal lies 56 meV per atom above another structure of this formula, one from our own calculations in space group C2, whose strongest bonds, judged by their lengths, form chains."]}, "run_times": {"this_property": ["Our DFT code, r²SCAN single point, 2 runs (6 atoms): 11 s (48 k-points) and 18 s (243 k-points) on 4 vCPUs (AMD EPYC).", "Our DFT code, r²SCAN single point with band energies, 4 runs (6 atoms, 128 k-points): from 14 s (bands at 10 k-points) to 35 s (bands at 147 k-points) on 4 vCPUs (AMD EPYC), summing to 93 s.", "Our DFT code, HSE06 single point with band energies (6 atoms, 96 k-points, bands at 9 k-points): 2.6 min on 16 vCPUs (AMD EPYC).", "Our DFT code, r²SCAN single point with band energies (6 atoms, 96 k-points, bands at 4 k-points): 12 s on 4 vCPUs (AMD EPYC).", "Our DFT code, r²SCAN DFPT Γ-point phonons, permittivity and Born charges with their ground state (6 atoms, 243 k-points, 784-point k-mesh for the density and further k-points of its own for the field's response): 1.7 min on 16 vCPUs (AMD EPYC).", "pydefect, finite-size charge corrections, 13 runs: 2 to 3 s each on 4 vCPUs (AMD EPYC), summing to 37 s.", "Its runs, timed or not, include those on the perfect crystal, and any on an element, but not those behind its hull of competing phases."]}}